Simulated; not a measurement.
{"formula": "Sr2GeO4", "space_group": "Pna2_1", "property": "point defect", "of": {"defect": "interstitial Sr"}, "method": {"name": "r²SCAN supercell at one k-point, searched from several starting structures in PBEsol, corrected for its size, and set against HSE06's band edges", "program": "VASP 6.6.1, with our DFT code for the band edges and the permittivity, and pydefect 0.10.1 for the correction", "known_error": "This sort of defect wasn't checked systematically, but donors' levels deeper than 0.1 eV were 0.4 eV from measured ones on average, and anion vacancies' 0.6 eV; formation energies were 0.5 eV off for Schottky and Frenkel pairs, nearly all in halides, and a like calculation of neutral oxygen vacancies was 0.8 eV off."}, "notes": ["Charges from +2 to 0 were calculated, in a supercell of 112 atoms whose images lie 11.5 Å apart. There, at one mean-value k-point, away from Γ, VASP relaxed six defect structures with PBEsol, and then, with r²SCAN, the best at each charge that the defect held. A relaxation stops, often at its first step in the second functional, once it is predicted to gain under 4 meV more in the first or 8 meV in the second, and that gain is counted. One that runs out of steps may have up to 50 meV left. The size correction (after Kumagai and Oba) uses a static permittivity of 12.1 to 13.5 by axis.", "Only its likeliest places were calculated, so a lower one may have been missed. Only the nearest neighbours are listed, so longer bonds may be left out. HSE06 often makes so wide a gap too narrow, by a few tenths of an eV or, in the widest, by over 2 eV, so levels may lie further from one edge or both than is given, and one just inside the true gap may be missed. The edges' error also passes into the formation energies of charged states, and of those with a shallow or localised carrier.", "The remaining notes are on the crystal's structure and ground state.", "The gap in r²SCAN is typically 20 to 30% too narrow, by our tests."], "caution": "Some of these results are doubtful; see the notes after them.", "structure": {"cell": {"a": 14.306, "b": 5.877, "c": 9.936}, "sites": [["Sr", "4a", 0.0442, 0.2237, 0], ["Sr", "4a", 0.1209, 0.203, 0.3672], ["Sr", "4a", 0.1286, 0.728, 0.7721], ["Sr", "4a", 0.2035, 0.7088, 0.142], ["Ge", "4a", 0.0207, 0.2723, 0.6536], ["Ge", "4a", 0.2355, 0.7188, 0.486], ["O", "4a", 0.005, 0.0458, 0.7651], ["O", "4a", 0.0301, 0.4782, 0.2221], ["O", "4a", 0.0433, 0.7865, 0.0051], ["O", "4a", 0.1232, 0.82, 0.5186], ["O", "4a", 0.1364, 0.3313, 0.6134], ["O", "4a", 0.2025, 0.1444, 0.135], ["O", "4a", 0.2038, 0.4652, 0.9305], ["O", "4a", 0.2478, 0.5074, 0.3624]], "relaxed_in": "r²SCAN", "starting_structure": "a calculated one from the Materials Project"}, "values": {"host_band_gap_eV": 5.47, "stable_charges": [2, 1], "further_charges_may_be_stable": true, "transition_levels": [{"charges": "+2/+1", "above_valence_band_eV": null, "below_conduction_band_eV": null}], "formation_energy_with_fermi_level_at_valence_band_top_eV": {"+2": -3.31, "+1": null}, "formation_energy_with_fermi_level_in_mid_gap_eV": 2.16, "growth_for_these_energies": {"favours_the_defect": "most", "chemical_potentials_from_elements_at_0_K_eV": {"Sr": -2.29}, "in_equilibrium_with": ["elemental Ge", "solid SrO from the Materials Project"]}, "opposite_growth": {"chemical_potentials_from_elements_at_0_K_eV": {"Sr": -5.51}, "in_equilibrium_with": ["O₂ gas at 1000 K and 1 bar", "solid SrGeO₃ from the Materials Project"], "adds_to_formation_energy_eV": 3.22}, "unpaired_electrons": {"+2": 0, "+1": 1}}, "ground_state": {"method": "r²SCAN", "program": "our DFT code", "energy_above_hull_meV_per_atom": 0, "magnetic_order": "none"}, "notes_on_the_results": {"notes": ["Aligned by the mean electrostatic potential, HSE06's valence-band top lies 0.80 eV below r²SCAN's, and its conduction-band bottom 0.21 eV above r²SCAN's, whose gap is 4.46 eV with the supercell's settings. Unless it is said below, a deep level stays put while those edges move, so its depth changes by that edge's shift.", "It isn't known whether the defect can turn negative.", "At a charge of +2, it has 6 O at 2.32 to 2.60 Å and 1 Sr at 2.80 Å, and 2 Sr atoms have moved 0.6 to 0.8 Å away from it. At a charge of +1 the defect has the localised electron. 30% of its orbital is on one Ge, with 54% in all on three O nearby. The Ge's 4 bonds to O, of 1.74 to 1.80 Å, lengthen by between 0.08 and 0.11 Å. The Ge moves 0.35 Å relative to those neighbours.", "From its element at 0 K, whatever else that would form, it costs 2.29 eV less.", "The following capture's numbers are only for information, and aren't settled, since the energy of one of its two charges isn't. At a charge of +1 the defect can capture a hole from the valence-band top, which frees 4.15 eV. The atoms then move, by 4.9 amu^½ Å in mass-weighted distance, and give 2.19 eV to phonons, so the emission peaks at 1.96 eV. Of that relaxation, 0.35 eV is the correction for the cell's size, mostly for the ions' polarisation beyond it. The motion and its forces are only those within the cell. By the forces that set off that motion, the phonons' mean energy is 51 meV, and so the Huang–Rhys factor is 43. That makes the band 0.79 eV wide at half its height in the cold, and 0.90 eV at 300 K. The two states' parabolas cross 0.44 eV up, which is the classical barrier to capture without light. Any error in HSE06's gap passes into these energies.", "At a charge of +1 the electron is loosely trapped. In our tests such ones came out up to 1.1 eV deeper than in HSE06, so that charge's energy and levels aren't settled. Whether a charge more negative than +1 is stable isn't known, since that turns on an energy that this method can't give.", "These numbers aren't settled, and are only for information. With the Fermi level at the valence-band top, the formation energy came out at 0.84 eV at a charge of +1 and 6.27 eV or less at 0. A bound isn't a run's energy, but that of the next charge with a weakly bound carrier added. A localised carrier's energy is from an orbital of the distorted cell without it, and moves with its band edge from r²SCAN to HSE06. Counted from the valence-band top, the runs put the level (+2/+1) at 4.15 eV.", "O₂ is taken as no richer than at 1000 K and 1 bar, and all else is at 0 K. With the Fermi level less than 1.66 eV above the valence-band top its energy is below zero, so it would form until it had pushed the Fermi level back."]}, "run_times": {"this_property": ["Our DFT code, r²SCAN single point (56 atoms, 12 k-points): 36 s on 4 vCPUs (AMD EPYC).", "Our DFT code, HSE06 single point (56 atoms, 8 k-points): 2.8 min on 32 vCPUs (AMD EPYC).", "Our DFT code, r²SCAN single point with band energies (56 atoms, 30 k-points, bands at 4 k-points): 22 s on 16 vCPUs (AMD EPYC).", "Our DFT code, r²SCAN DFPT Γ-point phonons, permittivity and Born charges with their ground state (56 atoms, 12 k-points, further k-points of its own for the field's response): 6.8 min on 16 vCPUs (AMD EPYC).", "pydefect, finite-size charge corrections, 12 runs: 2 to 4 s each on 4 vCPUs, summing to 30 s.", "Its runs, timed or not, include those on the perfect crystal, and any on an element, but not those behind its hull of competing phases."]}}